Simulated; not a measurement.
{"formula": "Tl2Au2ThTe4", "space_group": "C2/m", "property": "refractive index and optical absorption", "method": {"name": "r²SCAN+rVV10 by independent particles, moved to HSE06's gap, without excitons, local fields, phonons or spin–orbit coupling", "program": "dft", "known_error": "In our tests on 54 crystals with direct gaps over 1.2 eV, it missed the refractive index measured below the gap by 3% on average, while Abbe numbers were about a quarter too high, and absorption near the edge was often only half the measured."}, "notes": ["If p, d or f levels of Tl, Au and Te form a band edge, spin–orbit coupling mixes them, which can brighten a weak or forbidden transition, though not one that parity forbids, and can shrink the spread between polarisations.", "The remaining notes are on the crystal's structure and ground state.", "Without spin–orbit coupling, a narrow gap in r²SCAN+rVV10 of a compound of Sb, Te, Hg or Tl can be too wide as well as too narrow.", "With spin–orbit coupling a gap in r²SCAN+rVV10 is usually too narrow, so it needn't be nearer the real one than the gap without."], "caution": "Some of these results are doubtful; see the notes after them.", "values": {"refractive_index_at_long_wavelengths": 3.53, "electronic_permittivity": 12.5, "refractive_index_at_589_nm": 4.52, "refractive_index_at_589_nm_by_polarisation": {"along b": 4.39, "at 34° from c": 4.41, "at 53° from a": 4.75}, "birefringence_at_long_wavelengths": 0.175, "birefringence_at_589_nm": 0.359, "abbe_number": null, "onset_of_direct_absorption_at_1_per_μm_eV": 1.29, "onset_above_band_gap_eV": 0.37, "onset_of_direct_absorption_at_10_per_μm_eV": 1.92, "direct_absorption_at_589_nm_per_μm": 16, "efficiency_of_an_ideal_solar_cell_0.5_μm_thick_by_direct_absorption_percent": 20.8}, "structure": {"cell": {"a": 15.704, "b": 4.42, "c": 8.512, "beta": 109.84}, "sites": [["Tl", "4i", 0.1342, 0, 0.5778], ["Au", "4i", 0.3221, 0, 0.9979], ["Th", "2a", 0, 0, 0], ["Te", "4i", 0.2061, 0, 0.2172], ["Te", "4i", 0.4852, 0, 0.2531]], "relaxed_in": "r²SCAN+rVV10", "starting_structure": "a calculated one from the Alexandria database"}, "ground_state": {"method": "r²SCAN+rVV10", "program": "dft", "energy_above_hull_meV_per_atom": 36, "magnetic_order": "none"}, "notes_on_the_results": {"notes": ["Every transition is moved up by 0.21 eV, which makes the least direct gap 0.93 eV, as in HSE06. That is also its band gap.", "The transition across r²SCAN+rVV10's least direct gap, at Γ, is weak: its Kane energy 2|p|²/m is 0.02 eV, as a mean over polarisations. The first transition at that point whose mean Kane energy is 1 eV or more lies 0.49 eV higher.", "Direct absorption that is under 1 per μm, but can still matter in a thick piece, begins at the least direct gap of 0.93 eV.", "Some polarisation reaches 1 per μm at 1.25 eV, and at 1.55 eV all of them do, a spread of 0.29 eV. The first polarisation lies along b and the last at 34° from c, 90° apart.", "Up to 8 eV, the mean ε₂, smoothed by 0.1 eV, has a peak of 20 at 3.0 eV.", "Light of 589 nm lies above the direct gap, so the index there is the real part of a complex one, which we haven't tested and which can change fast with the wavelength. The mean index rises by 0.2245 from 656 to 486 nm, for an Abbe number of 15.7, which doesn't count, since the crystal absorbs at or near those wavelengths.", "Sunlight (AM1.5G) offers 51.9 mA/cm² above the band gap of 0.93 eV, of which a film 500 nm thick on a mirror, with no reflection at its front, absorbs 36.0. With only the radiative loss of a perfect absorber with that gap, a film's efficiency would be 20.8%.", "Spin–orbit coupling, which is left out, narrows the least direct gap by 0.09 eV, and may move the onsets by as much.", "The onsets share the error of HSE06's gap. In our tests on 27 semiconductors to which it gave under 1 eV, HSE06 missed the measured gap by 0.2 eV on average."]}, "run_times": {"this_property": ["HSE06 single point with band energies (9 atoms, 72 k-points, bands at 4 k-points): 60 s on 16 vCPUs (Intel Xeon).", "r²SCAN+rVV10 single point with independent-particle optics (9 atoms, 108 k-points, 131 bands, k·p interpolation between the k-points): 99 s on 4 vCPUs (Intel Xeon).", "r²SCAN+rVV10 single point with independent-particle optics (9 atoms, 108 k-points, 1 k-point for the optics, 27 empty bands): 51 s on 4 vCPUs (Intel Xeon).", "Together these used 26 vCPU-minutes."]}}